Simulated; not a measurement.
{"formula": "ZrTeSe4", "space_group": "P2/m", "property": "lattice thermal conductivity", "of": {"temperature_K": 300}, "method": {"name": "the phonons' Boltzmann equation with three-phonon, four-phonon and isotope scattering, and wave-like tunnelling between branches, on forces from r²SCAN+rVV10", "program": "The DFT code, phono3py 4.13 and FourPhonon 1.3, with our own scripts for the force constants", "known_error": "In our test of r²SCAN+rVV10 near 300 K on 14 crystals of layers or chains, and none of molecules, it was typically a factor of 1.4 from the measured value, and mostly too high."}, "notes": ["The crystal is taken as perfectly ordered, and any mixing of its elements on one kind of site, as in a solid solution, would usually lower the conductivity, and greatly if their masses differ widely.", "The conductivity is a mean over directions, for the perfect lattice as it is at 0 K, whether or not that survives to this temperature.", "The force constants were fitted to the forces in 244 randomly displaced supercells, with Born charges found by perturbation theory with r²SCAN.", "Across weak bonds the value is the least sure: in three layered crystals, other random supercells moved it by 11 to 24%, and the ratio of the best direction to the worst by up to 37%.", "The strongest bonds set the cubic forces' share, which says little of a loosely held atom.", "The carriers' medians are weighted by the heat that each mode carries, and that of the free path needn't be the product of the other two. These medians follow whichever modes still carry the heat, so more scattering can raise them.", "The carriers' speed along a direction is only its part that way, and the figures that name no direction are of the mean.", "Branches are counted from the lowest at each wavevector.", "The phonons' mesh has 2,057 wavevectors, and a listed mode's share of the heat is that of all its equivalent wavevectors together. The modes nearest Γ also stand for the longer waves that the mesh misses, so their shares, and those of the lowest frequencies, depend on the mesh.", "Tunnelling between branches is in the conductivity, and is left out of the shares of the heat and of the medians.", "An element's sites are numbered in the order in which the structure lists them.", "Wavevectors q are in the reciprocal axes of the conventional cell.", "The values leave out spin–orbit coupling.", "The remaining notes are on the crystal's structure and ground state.", "Without spin–orbit coupling, a narrow gap in r²SCAN+rVV10 of a compound of Sb, Te, Hg or Tl can be too wide as well as too narrow.", "With spin–orbit coupling a gap in r²SCAN+rVV10 is usually too narrow, so it needn't be nearer the real one than the gap without."], "caution": "Some of these results are doubtful; see the notes after them.", "structure": {"cell": {"a": 6.147, "b": 3.86, "c": 6.817, "beta": 90.52}, "sites": [["Zr", "1a", 0, 0, 0], ["Te", "1f", 0, 0.5, 0.5], ["Se", "2m", 0.259, 0, 0.3225], ["Se", "2n", 0.253, 0.5, 0.8403]], "relaxed_in": "r²SCAN+rVV10", "starting_structure": "a calculated one from the Alexandria database"}, "values": {"conductivity_W_per_m_K": 3.4, "conductivity_by_axis_W_per_m_K": {"a": 1.1, "b": 4.7, "c": 4.5}, "isotopically_pure_conductivity_W_per_m_K": 3.4, "conductivity_in_100_nm_grains_W_per_m_K": 2.1, "conductivity_by_axis_within_one_100_nm_grain_W_per_m_K": {"a": 0.61, "b": 3.1, "c": 2.6}, "frequency_below_which_heat_is_carried_in_100_nm_grains_cm-1": {"50%": 44, "90%": 122}, "percent_of_heat_by_the_lowest_three_branches_in_100_nm_grains": 57, "lattice_thermal_diffusivity_mm2_per_s": 2.3, "isochoric_heat_capacity_MJ_per_m3_K": 1.48, "heat_carriers": {"median_free_path_nm": 46, "median_speed_km_per_s": 2.3, "median_lifetime_ps": 23, "percent_of_heat_capacity_that_carries_half_the_heat": 0.95}, "heat_carriers_along_the_best_direction": {"median_speed_km_per_s": 2.1, "median_lifetime_ps": 12, "percent_of_heat_capacity_that_carries_half_the_heat": 0.89}, "heat_carriers_along_the_worst_direction": {"median_speed_km_per_s": 1.3, "median_lifetime_ps": 51, "percent_of_heat_capacity_that_carries_half_the_heat": 0.16}, "frequency_below_which_heat_is_carried_cm-1": {"50%": 30, "90%": 89}, "percent_of_heat_by_frequency_cm-1": {"0 to 20": 23, "20 to 40": 40, "40 to 60": 12, "60 to 80": 12, "80 to 100": 4, "100 to 120": 2, "120 to 140": 2, "over 140": 5}, "percent_of_heat_by_branch": {"1": 22, "2": 23, "3": 26, "4": 10, "5": 10, "6": 1, "7 to 18": 8}, "modes_that_carry_the_most_heat": [{"branch": 3, "at": "q = (0, 0, 1/11)", "equivalent_wavevectors": 2, "frequency_cm-1": 19, "speed_km_per_s": 4.3, "lifetime_ps": 130, "percent_of_heat": 3.0}, {"branch": 3, "at": "q = (1/11, 1/17, 0)", "equivalent_wavevectors": 4, "frequency_cm-1": 23, "speed_km_per_s": 3.9, "lifetime_ps": 67, "percent_of_heat": 2.6}, {"branch": 3, "at": "q = (0, 1/17, 0)", "equivalent_wavevectors": 2, "frequency_cm-1": 22, "speed_km_per_s": 4.2, "lifetime_ps": 92, "percent_of_heat": 2.5}, {"branch": 3, "at": "q = (1/11, 0, −1/11)", "equivalent_wavevectors": 2, "frequency_cm-1": 20, "speed_km_per_s": 3.8, "lifetime_ps": 130, "percent_of_heat": 2.3}, {"branch": 2, "at": "q = (0, 0, 1/11)", "equivalent_wavevectors": 2, "frequency_cm-1": 12, "speed_km_per_s": 2.6, "lifetime_ps": 240, "percent_of_heat": 2.1}, {"branch": 2, "at": "q = (0, 1/17, 0)", "equivalent_wavevectors": 2, "frequency_cm-1": 13, "speed_km_per_s": 2.5, "lifetime_ps": 180, "percent_of_heat": 1.8}, {"branch": 3, "at": "q = (0, 1/17, 1/11)", "equivalent_wavevectors": 4, "frequency_cm-1": 29, "speed_km_per_s": 4.1, "lifetime_ps": 41, "percent_of_heat": 1.7}, {"branch": 2, "at": "q = (1/11, 1/17, 0)", "equivalent_wavevectors": 4, "frequency_cm-1": 15, "speed_km_per_s": 2.4, "lifetime_ps": 110, "percent_of_heat": 1.6}], "heat_capacity_weighted_anharmonic_linewidth_percent_of_frequency": 4.4, "cubic_forces_at_classical_thermal_displacements_percent_of_harmonic": 18, "four_phonon_percent_of_heat_carrying_phonons_scattering": 11, "tunnelling_percent_of_conductivity": 5}, "ground_state": {"method": "r²SCAN+rVV10", "program": "dft", "energy_above_hull_meV_per_atom": 65, "magnetic_order": "none"}, "notes_on_the_results": {"notes": ["The conductivity would be 13% higher without four-phonon scattering, and 1% lower in the relaxation-time approximation.", "Our own correction for the longest sound waves, which phono3py's mesh samples poorly, gives 11% of the conductivity.", "The grains' walls are taken to scatter every phonon. The conductivity in grains includes 0.18 W/(m K) of tunnelling, which was calculated again with the walls' scattering added to the modes' widths. The values by axis within one grain include tunnelling.", "Tunnelling isn't calculated again for the mean values without four-phonon scattering and with one isotope of each element, but is held at 0.18 W/(m K).", "By the fitted force constants, the lowest optical mode at Γ is 46 cm⁻¹, with 38% of its kinetic energy on Zr, 37% on Te and 25% on Se (13% on Se1 and 12% on Se2); and the lowest mode of the waves that double the cell, at q = (1/2, 0, 0), is 17 cm⁻¹, moving the atoms mostly along b, with 48% of its kinetic energy on Te and 43% on Se (22% on Se2 and 21% on Se1). Under 40 cm⁻¹ the fit can be off by tens of cm⁻¹, and can hide a weak instability. A mode can be low because its atoms are heavy, so these shares needn't show which atom is held most loosely.", "At 300 K its phonons are strongly damped. Heat then also shifts their frequencies, which is left out, and can change the value by a third or more.", "A separate calculation of its harmonic spectrum, by frozen waves, found no imaginary mode at its own wavevectors."]}, "run_times": {"this_property": ["Drawing of randomly displaced supercells: 2 s on 4 vCPUs (AMD EPYC).", "r²SCAN+rVV10 single point, 246 runs: from 6 s (30 atoms, 2×2×2 k-mesh) to 35 s (30 atoms, 32 k-points) on 16 vCPUs, summing to 63 min.", "r²SCAN+rVV10 single point, 2 runs (18 atoms, 18 k-points): 18 to 23 s each on 4 vCPUs (AMD EPYC).", "r²SCAN DFPT permittivity and Born charges with their ground state (6 atoms, 144 k-points, 500-point k-mesh for the density and further k-points of its own for the field's response): 41 s on 16 vCPUs (AMD EPYC).", "phono3py and FourPhonon, phonon Boltzmann transport with three-phonon scattering and randomly sampled four-phonon processes, after a fit of force constants to given forces (6 atoms, 2,057 three-phonon q-points): 5.8 min on 16 vCPUs (AMD EPYC).", "Together these used 18 vCPU-hours."]}}